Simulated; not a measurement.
{"formula": "TiSi", "space_group": "Pnma", "property": "relaxed structure and ground state", "method": {"name": "r²SCAN", "program": "ABINIT 10.8.3", "in_general": "The crystal is relaxed with density functional theory in ABINIT, a plane-wave PAW code, using r²SCAN, a meta-GGA functional, with spin. DFT starts from a learned potential's guess (PET-MAD or PET-OMat) where that lies near the starting structure, and from the starting structure too where the guess goes far. A few collinear magnetic orders are tried wherever a moment survives, and the relaxation keeps the starting symmetry unless such an order lowers it. All this is at 0 K, for perfectly ordered crystals, without zero-point energy, spin–orbit coupling, a Hubbard U or long-range dispersion forces. ABINIT's PAW files are the JTH set, which was made with PBE."}, "structure": {"cell": {"a": 6.52, "b": 3.633, "c": 4.997}, "sites": [["Ti", "4c", 0.176, 0.25, 0.1284], ["Si", "4c", 0.0439, 0.25, 0.6448]], "relaxed_in": "r²SCAN", "starting_structure": "a calculated one from the Materials Project", "before_relaxation": {"space_group": "Pnma", "cell": {"a": 6.512, "b": 3.632, "c": 4.993}, "sites": [["Ti", "4c", 0.1757, 0.25, 0.1282], ["Si", "4c", 0.0439, 0.25, 0.6446]]}}, "values": {"volume_Å3_per_atom": 14.8, "density_g_per_cm3": 4.26, "formation_energy_eV_per_atom": -0.792, "band_gap_eV": 0.0, "magnetic_order": "none"}, "notes_on_the_results": {"notes": ["Relaxed TiSi: space group Pnma, 8 atoms in the primitive cell, 14.80 Å³ per atom, 4.26 g/cm³", "Neighbours: Ti has 7 Si at 2.57 to 2.76 Å and 8 Ti (2 at 3.20, 4 at 3.24 and 2 at 3.48 Å). Si has 2 Si at 2.39 Å and 7 Ti at 2.57 to 2.76 Å.", "Formation energy: −0.792 eV per atom, from ω-Ti (space group P6/mmm, lower in r²SCAN than its usual form) and Si (space group Fd-3m).", "Magnetism: no moments. No lower state came from starting with parallel spins.", "Band gap (r²SCAN): none, as the valence and conduction bands overlap, by at least 0.39 eV. The density of states at the Fermi level, averaged over about 0.1 eV, is 0.24 per eV per atom."]}, "run_times": {"this_calculation": ["ABINIT, r²SCAN single point, 4 runs (8 atoms): from 1.8 min (200 k-points, light settings) to 3.2 min (200 k-points, spin-polarised, light settings) on 16 vCPUs (Intel Xeon), summing to 9.3 min.", "The learned potential PET-OMat, finite-difference Hessian to precondition DFT's relaxation, 2 runs (8 atoms): 8 to 9 s each on 4 vCPUs (Intel Xeon).", "ABINIT, r²SCAN relaxation, 2 runs (8 atoms): 3.2 min (360 k-points, 2 steps) and 3.5 min (168 k-points, 3 steps) on 16 vCPUs (Intel Xeon).", "ABINIT, r²SCAN single point with band energies (8 atoms, 360 k-points, bands at 860 k-points): 20 min on 16 vCPUs (Intel Xeon).", "Together these used 9.7 vCPU-hours."]}}